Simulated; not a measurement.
{"formula": "Sr2GaAlSe5", "space_group": "Cmc2_1", "property": "point defect", "of": {"defect": "Al vacancy"}, "method": {"name": "r²SCAN+rVV10 supercell at one k-point, searched from several starting structures in PBEsol, corrected for its size, and set against HSE06's band edges", "program": "VASP 6.6.1, with our DFT code for the band edges and the permittivity, and pydefect 0.10.1 for the correction"}, "notes": ["Charges from +3 to −3 were calculated, in a supercell of 54 atoms whose images lie 11.0 Å apart. There, at one mean-value k-point, away from Γ, VASP relaxed 47 defect structures with PBEsol, and then, with r²SCAN+rVV10, the best at each charge that the defect held. A relaxation stops, often at its first step in the second functional, once it is predicted to gain under 4 meV more in the first or 8 meV in the second, and that gain is counted. One that runs out of steps may have up to 50 meV left. The size correction (after Kumagai and Oba) uses a static permittivity of 12.5 to 16.3 by axis.", "The remaining notes are on the crystal's structure and ground state.", "The gap in r²SCAN+rVV10 is typically 20 to 30% too narrow, by our tests."], "caution": "Some of these results are doubtful; see the notes after them.", "structure": {"cell": {"a": 3.889, "b": 18.713, "c": 12.404}, "sites": [["Sr", "4a", 0, 0.1156, 0], ["Sr", "4a", 0, 0.1231, 0.3794], ["Ga", "4a", 0, 0.4371, 0.2329], ["Al", "4a", 0, 0.2265, 0.6575], ["Se", "4a", 0, 0.0429, 0.6222], ["Se", "4a", 0, 0.2835, 0.0216], ["Se", "4a", 0, 0.3114, 0.2926], ["Se", "4a", 0, 0.3525, 0.687], ["Se", "4a", 0, 0.4956, 0.4007]], "relaxed_in": "r²SCAN+rVV10", "starting_structure": "a calculated one from the Alexandria database"}, "values": {"host_band_gap_eV": 2.27, "stable_charges": [2, 1, -2, -3], "further_charges_may_be_stable": true, "transition_levels": [{"charges": "+2/+1", "above_valence_band_eV": 0.06, "below_conduction_band_eV": 2.21}, {"charges": "+1/-2", "above_valence_band_eV": 0.99, "below_conduction_band_eV": 1.28}, {"charges": "-2/-3", "above_valence_band_eV": 1.32, "below_conduction_band_eV": 0.94}], "formation_energy_with_fermi_level_at_valence_band_top_eV": {"+3": 0.56, "+2": 0.37, "+1": 0.43, "0": 1.56, "-1": 2.47, "-2": 3.4, "-3": 4.72}, "formation_energy_with_fermi_level_in_mid_gap_eV": 1.13, "growth_for_these_energies": {"favours_the_defect": "most", "chemical_potentials_from_elements_at_0_K_eV": {"Al": -2.75}, "in_equilibrium_with": ["the phases into which the crystal would decompose, in its place", "elemental Se", "solid SrSe from the Materials Project", "solid SrAl₂Se₄ from the Materials Project"]}, "opposite_growth": {"chemical_potentials_from_elements_at_0_K_eV": {"Al": -1.0}, "in_equilibrium_with": ["the phases into which the crystal would decompose, in its place", "solid SrSe from the Materials Project", "solid SrAl₂Se₄ from the Materials Project", "solid SrGa₂Se₄ from OQMD", "solid GaSe from the Materials Project"], "adds_to_formation_energy_eV": 1.75}, "unpaired_electrons": {"+2": 1, "+1": 0, "-2": 1, "-3": 0}, "capture_of_a_carrier": {"charge_before": 0, "captures": "hole", "zero_phonon_line_eV": 1.14, "relaxation_energy_eV": 1.36, "mean_phonon_energy_meV": null, "huang_rhys_factor": null, "classical_barrier_to_nonradiative_capture_eV": null, "emission_peak_if_radiative_eV": null, "emission_width_at_300_K_eV": null}}, "ground_state": {"method": "r²SCAN+rVV10", "program": "our DFT code", "energy_above_hull_meV_per_atom": 67, "magnetic_order": "none"}, "notes_on_the_results": {"notes": ["Aligned by the mean electrostatic potential, HSE06's valence-band top lies 0.32 eV below r²SCAN+rVV10's, and its conduction-band bottom 0.17 eV above r²SCAN+rVV10's, whose gap is 1.77 eV with the supercell's settings. Unless it is said below, a deep level stays put while those edges move, so its depth changes by that edge's shift.", "The level (+1/−2) takes more than one electron at once (negative U), and there the charge 0 lies 0.14 eV higher and −1 lies 0.06 eV higher.", "At a charge of −3, its 5 nearest Se (at first 2.39 to 2.66 Å away) move about 0.2 Å outwards. At a charge of −2, with one unpaired electron and 63% of the atoms' spin on one Se, its 5 nearest Se (at first 2.39 to 2.66 Å away) move about 0.2 Å outwards. At a charge of +1, one Se atom nearby moves 2.2 Å, into the empty site, and then has 3 Se at 2.43 to 2.84 Å. At a charge of +2, with one unpaired electron and 77% of the atoms' spin on two Se, one Se atom nearby moves 2.4 Å, into the empty site, and then has 3 Se at 2.39 to 2.91 Å.", "At a charge of −1 it or the atoms near it can rearrange, but the best such structure that was found misses being stable by 0.06 eV where it comes nearest: its 5 nearest Se (at first 2.39 to 2.66 Å away) move by up to 0.2 Å outwards and 0.5 Å inwards, and two Se have formed a bond of 2.41 Å.", "These energies put the crystal 67 meV per atom above its competing phases of other formulas, so it is taken as level with them, which narrows the chemical potentials' range or fixes them.", "At a charge of 0 the defect can capture a hole from the valence-band top, which frees 1.14 eV. The atoms then rearrange, by 24.9 amu^½ Å in mass-weighted distance, and give 1.36 eV to phonons, which is more than that, so it gives off no light. Of that relaxation, 0.05 eV is the correction for the cell's size, mostly for the ions' polarisation beyond it. The motion and its forces are only those within the cell. An atom moves by 1.5 Å or more, so that distance is too long if a like site lies nearer. By the forces that set off that motion, the phonons' mean energy is 5 meV, and so the Huang–Rhys factor is 255. The two states' parabolas cross 0.01 eV up, which is the classical barrier to capture without light. Any error in HSE06's gap passes into these energies. This capture is at the level (+1/0), 1.14 eV above the valence-band top and 1.13 eV below the conduction-band bottom. That isn't among the levels above, since the state at a charge of 0 misses being stable by 0.14 eV where it comes nearest. In that state, with one unpaired electron and 68% of the atoms' spin on one Se, its 5 nearest Se (at first 2.39 to 2.66 Å away) move by up to 0.3 Å outwards and 0.5 Å inwards, and two Se have formed a bond of 2.41 Å. One pair of parabolas doesn't describe so long a move, so the phonons' energy, the Huang–Rhys factor and the barrier can't be trusted. In our tests in GaN, this method's emission peaks were 0.15 to 0.9 eV too low.", "At a charge of −1 or above, the vacancy's holes can bond the anions around it in many ways. So further starting structures brought those anions together, or moved one towards the empty site. The most promising new structures, if any, were also relaxed in r²SCAN+rVV10, and count where it finds them clearly lower. A still lower one isn't ruled out. That near the valence-band top, and at so high a charge, (+2/+1) may not lie in the gap at all, given the error of the correction for the cell's size.", "With the Fermi level less than 0.69 eV below the conduction-band bottom its energy is below zero, so it would form until it had pushed the Fermi level back. No growth is in equilibrium with so unstable a crystal. Its own atoms' chemical potentials are on average 0.07 eV higher than those that are used, and one element's may be many times that, which would shift the formation energies, but not the levels.", "At a charge of +3, where it isn't stable, the last carriers may be the band's own, which only so small a cell holds near the defect. The size correction reaches 1.7 eV, so the energy at a charge of −3 is less sure. The level (+2/+1) lies inside r²SCAN's own valence band, and would leave the gap if it moved with that edge to HSE06's. At a charge of +1 and +2 it has in effect become Se on Al's site beside a vacancy of Se. No barrier to that change was calculated, so a plain vacancy may persist, with other levels. Only the nearest neighbours are listed, so longer bonds may be left out."], "on_the_method": {"known_error": "This sort of defect wasn't checked systematically, but donors' levels deeper than 0.1 eV were 0.4 eV from measured ones on average, and anion vacancies' 0.6 eV; formation energies were 0.5 eV off for Schottky and Frenkel pairs, nearly all in halides, and a like calculation of neutral oxygen vacancies was 0.8 eV off."}}, "run_times": {"this_property": ["Our DFT code, r²SCAN single point, 2 runs (18 atoms): 13 s (20 k-points) and 39 s (80 k-points) on 4 vCPUs (AMD EPYC).", "Our DFT code, r²SCAN single point with band energies (18 atoms, 20 k-points, bands at 48 k-points): 17 s on 16 vCPUs (AMD EPYC).", "Our DFT code, r²SCAN single point with band energies, 2 runs (18 atoms): 20 s (20 k-points, bands at 8 k-points) and 31 s (81 k-points, bands at 4 k-points) on 4 vCPUs (AMD EPYC).", "Our DFT code, HSE06 single point with band energies (18 atoms, 20 k-points, bands at 1 k-point): 3.3 min on 16 vCPUs (AMD EPYC).", "Our DFT code, r²SCAN DFPT Γ-point phonons, permittivity and Born charges with their ground state (18 atoms, 40 k-points, further k-points of its own for the field's response): 2.8 min on 16 vCPUs (AMD EPYC).", "pydefect, finite-size charge corrections, 57 runs: 2 to 4 s each on 4 vCPUs, summing to 2.5 min.", "Its runs, timed or not, include those on the perfect crystal, and any on an element, but not those behind its hull of competing phases."]}}